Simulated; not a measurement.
{"formula": "SrFe2(SeO3)4", "space_group": "P2/m", "property": "band gap", "method": {"name": "HSE06, without phonons or spin–orbit coupling", "program": "dft", "known_error": "In our tests on 44 magnetic insulators of 3d metals, HSE06 missed the measured gap, mostly an edge of absorption, by 0.7 eV on average, and was usually too wide."}, "notes": ["Whether the gap is direct is judged in the zone of the magnetic cell, which is twice as large as the crystal's primitive cell and folds its bands.", "Excitations within a partly filled d shell can absorb light far below this gap.", "The remaining notes are on the crystal's structure and ground state.", "r²SCAN+U can choose the wrong magnetic order, or give one to a crystal that really has none."], "values": {"band_gap_eV": 3.48, "gap_type": "indirect, but nearly direct", "least_direct_gap_eV": 3.5, "sizes_of_the_largest_moments_within_atomic_spheres_μB": {"Fe": 4.07}}, "structure": {"cell": {"a": 7.109, "b": 5.403, "c": 7.184, "beta": 91.5}, "sites": [["Sr", "1a", 0, 0, 0], ["Fe", "1c", 0, 0, 0.5], ["Fe", "1e", 0.5, 0.5, 0], ["Se", "2m", 0.4114, 0, 0.7789], ["Se", "2n", 0.2066, 0.5, 0.3909], ["O", "2m", 0.269, 0, 0.5873], ["O", "2n", 0.3942, 0.5, 0.254], ["O", "4o", 0.0727, 0.2567, 0.3063], ["O", "4o", 0.3173, 0.234, 0.9103]], "relaxed_in": "r²SCAN+U (U = 2.5 eV on Fe)", "starting_structure": "a calculated one from the Materials Project"}, "ground_state": {"method": "r²SCAN+U", "program": "dft", "energy_above_hull_meV_per_atom": 5, "band_gap_eV": 2.57, "magnetic_order": "antiferromagnetic"}, "run_times": {"this_property": ["HSE06 single point with band energies (38 atoms, 18 k-points, bands at 8 k-points, spin-polarised): 2.0 min on 32 vCPUs (AMD EPYC)."]}}